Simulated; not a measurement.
{"formula": "MoO3", "space_group": "Pnma", "property": "point defect", "of": {"defect": "O vacancy", "site": ["O", "4c", 0.2256, 0.25, 0.0345]}, "method": {"name": "r²SCAN+rVV10 supercell at one k-point, searched from several starting structures in PBEsol, corrected for its size, and set against HSE06's band edges, with the energies of the states that are stable or nearly so from a larger supercell of 256 atoms", "program": "VASP 6.6.1, with our DFT code for the band edges and the permittivity, and pydefect 0.10.1 for the correction", "known_error": "Seven anion vacancies' levels were 0.6 eV from measured ones on average; formation energies were 0.5 eV off for Schottky and Frenkel pairs, nearly all in halides, and a like calculation of neutral oxygen vacancies was 0.8 eV off; those tests had no larger supercell."}, "notes": ["The remaining notes are on the crystal's structure and ground state.", "A real form can lie above another if it is made at high pressure or temperature. DFT can also misrank two forms, as r²SCAN puts rutile above anatase, and hcp Co above bcc.", "The gap in r²SCAN+rVV10 is typically 20 to 30% too narrow, by our tests."], "caution": "Some of these results are doubtful; see the notes after them.", "structure": {"cell": {"a": 13.767, "b": 3.677, "c": 3.906}, "sites": [["Mo", "4c", 0.105, 0.25, 0.0779], ["O", "4c", 0.0889, 0.25, 0.5206], ["O", "4c", 0.2256, 0.25, 0.0345], ["O", "4c", 0.4338, 0.25, 0.4999]], "relaxed_in": "r²SCAN+rVV10", "starting_structure": "a measured one from the Crystallography Open Database"}, "values": {"host_band_gap_eV": 3.27, "stable_charges": [2, 1], "further_charges_may_be_stable": true, "transition_levels": [{"charges": "+2/+1", "above_valence_band_eV": null, "below_conduction_band_eV": null}], "formation_energy_with_fermi_level_at_valence_band_top_eV": {"+2": -2.48, "+1": null}, "formation_energy_with_fermi_level_in_mid_gap_eV": 0.79, "growth_for_these_energies": {"chemical_potentials_from_elements_at_0_K_eV": {"O": -0.81}, "in_equilibrium_with": ["solid Mo₉O₂₆ from the Materials Project"]}, "unpaired_electrons": {"+2": 0, "+1": 1}}, "ground_state": {"method": "r²SCAN+rVV10", "program": "our DFT code", "energy_above_hull_meV_per_atom": 24, "magnetic_order": "none"}, "notes_on_the_results": {"notes": ["Charges from +2 to 0 were calculated, in a supercell of 128 atoms whose images lie 10.7 Å apart. There, at one mean-value k-point, away from Γ, VASP relaxed 20 defect structures with PBEsol, and then, with r²SCAN+rVV10, the best at each charge that the defect held. A relaxation stops, often at its first step in the second functional, once it is predicted to gain under 4 meV more in the first or 8 meV in the second, and that gain is counted. One that runs out of steps may have up to 50 meV left. The size correction (after Kumagai and Oba) uses a static permittivity of 7 to 29 by axis. Each of three sites of O had its own search through the charges. The numbers here are for the site O2, on which the defect costs least in r²SCAN+rVV10, to within 0.1 eV, in mid-gap.", "Aligned by the mean electrostatic potential, HSE06's valence-band top lies 0.65 eV below r²SCAN+rVV10's, and its conduction-band bottom 0.31 eV above r²SCAN+rVV10's, whose gap is 2.32 eV with the supercell's settings. Unless it is said below, a deep level stays put while those edges move, so its depth changes by that edge's shift.", "With r²SCAN+rVV10, VASP also relaxed the states that are stable or nearly so in a larger supercell, of 256 atoms whose images lie 15.6 Å apart, and corrected them likewise. That changed their energies by −0.10 eV at +2, +0.04 eV at +1 and +0.07 eV at +1 with the electron trapped. The results include those changes, while the structures, the relaxation that follows a capture and any other state's energy are the first cell's. Counting from the valence-band top, the first cell alone gave (+2/+1) at 1.65 eV; (+1/0) not settled. Not all of that is settled. A still larger cell might move (+2/+1) by up to as much again, either way.", "It isn't known whether the defect can turn negative.", "At a charge of +2, one O atom nearby moves 2.4 Å, into the empty site (so that the vacancy is then on that atom's site), and then has 1 Mo at 1.66 Å. At a charge of +1 the defect has the localised electron. 40% of its orbital is on one Mo, with 23% in all on two more Mo nearby. The first Mo's 6 bonds to O, of 1.65 to 2.41 Å, change by between −0.02 and +0.05 Å.", "By these energies the crystal can't form from O₂ at 1000 K and 1 bar (−1.10 eV for O), so the growth that needs the least of that gas is taken, whether or not it is the best.", "The following capture's numbers are only for information, and aren't settled, since the energy of one of its two charges isn't. At a charge of +1 the defect can capture a hole from the valence-band top, which frees 1.82 eV. The atoms then move, by 1.1 amu^½ Å in mass-weighted distance, and give 0.49 eV to phonons, so the emission peaks at 1.33 eV. Of that relaxation, 0.25 eV is the correction for the cell's size, mostly for the ions' polarisation beyond it. The motion and its forces are only those within the cell. By the forces that set off that motion, the phonons' mean energy is 87 meV, and so the Huang–Rhys factor is 5.6. That makes the band 0.48 eV wide at half its height in the cold, and 0.50 eV at 300 K. The two states' parabolas cross 0.91 eV up, which is the classical barrier to capture without light. Any error in HSE06's gap passes into these energies.", "The levels on the other sites are only for information, and are from r²SCAN+rVV10's energies in the first supercell, counted from HSE06's valence-band top. On O1 it costs 0.03 eV more in mid-gap, and has (+2/+1) at 1.59 eV; (+1/0) not settled. On O3 it costs 0.04 eV more in mid-gap, and has (+2/+1) at 1.58 eV; (+1/0) not settled. Another site is within 0.1 eV of the cheapest somewhere in the gap, and its deepest level may differ from the reported site's by over 0.25 eV, so the real crystal may have both sites' levels. So a lower state on another site may have been missed.", "These further numbers aren't settled. A state at a charge of 0 isn't counted, since this method can't put a further, loosely held electron on the same footing as the trapped first one. If it is counted, then by r²SCAN+rVV10's own states, at +2, +1 and 0, without the trapped one, (+1/0) lies 0.20 eV below the conduction-band bottom. A carrier in a wide orbital is counted from its band edge there, and moves with it from r²SCAN to HSE06. The energy of so spread an electron depends on the cell. At its one k-point, the perfect crystal's lowest empty level lies 0.17 eV above the conduction-band bottom.", "At a charge of +1 the electron is loosely trapped. In our tests such ones came out up to 1.1 eV deeper than in HSE06, so that charge's energy and levels aren't settled. Whether a charge more negative than +1 is stable isn't known, since that turns on an energy that this method can't give.", "These numbers aren't settled, and are only for information. With the Fermi level at the valence-band top, the formation energy came out at −0.67 eV at a charge of +1 and 2.51 eV or less at 0. A bound isn't a run's energy, but that of the next charge with a weakly bound carrier added. A localised carrier's energy is from an orbital of the distorted cell without it, and moves with its band edge from r²SCAN to HSE06. Counted from the valence-band top, the runs put the level (+2/+1) at 1.82 eV.", "With the Fermi level less than 1.24 eV above the valence-band top its energy is below zero, so it would form until it had pushed the Fermi level back.", "At a charge of +2 the vacancy has moved from the site that is named to a neighbouring one, which may be of another kind. Only the nearest neighbours are listed, so longer bonds may be left out. An element's sites are numbered in the order in which the structure lists them. In such a compound of Mo, HSE06's gap may be too wide as well as too narrow, and the levels' depths err with it. The edges' error also passes into the formation energies of charged states, and of those with a shallow or localised carrier.", "The remaining notes are on the crystal's structure and ground state.", "The crystal lies 24 meV per atom above another structure of this formula, in space group P2_1/c."]}, "run_times": {"this_property": ["Our DFT code, r²SCAN single point, 2 runs (16 atoms): 12 s (50 k-points) and 14 s (196 k-points) on 4 vCPUs (Intel Xeon).", "Our DFT code, r²SCAN single point with band energies, 3 runs (16 atoms): from 7 s (50 k-points, bands at 8 k-points) to 12 s (120 k-points, bands at 4 k-points) on 4 vCPUs, summing to 29 s.", "Our DFT code, HSE06 single point with band energies (16 atoms, 50 k-points, bands at 5 k-points): 41 s on 16 vCPUs (AMD EPYC).", "Our DFT code, r²SCAN DFPT Γ-point phonons, permittivity and Born charges with their ground state (16 atoms, 50 k-points, further k-points of its own for the field's response): 2.6 min on 4 vCPUs (Intel Xeon Platinum 8488C).", "pydefect, finite-size charge corrections, 36 runs: 2 to 6 s each on 4 vCPUs, summing to 1.9 min.", "Its runs, timed or not, include those on the perfect crystal, and any on an element, but not those behind its hull of competing phases."]}}